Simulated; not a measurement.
{"formula": "BiPd2F8", "space_group": "C2/m", "property": "altermagnetism and spin splitting", "method": {"name": "r²SCAN+rVV10", "program": "dft", "known_error": "Its classing of a given order agreed with a second analysis for all 137 antiferromagnets in our tests, so it is as sure as the calculated order and structure."}, "notes": ["These values belong to the calculated collinear order, which may well not be the real one, and another order would have others.", "The values leave out spin–orbit coupling.", "The remaining notes are on the crystal's structure and ground state.", "Without a U, r²SCAN+rVV10 can turn an insulating oxide or halide with moments into a metal.", "r²SCAN+rVV10 can give a metal moments that are too large, or that the real one lacks, and can choose the wrong order."], "values": {"is_altermagnet": false, "largest_spin_moment_within_a_sphere_μB": 0.3}, "structure": {"cell": {"a": 9.106, "b": 7.299, "c": 4.884, "beta": 102.49}, "sites": [["Bi", "2a", 0, 0, 0], ["Pd", "4i", 0.3781, 0, 0.7289], ["F", "4i", 0.1596, 0, 0.7095], ["F", "4i", 0.4038, 0, 0.2455], ["F", "8j", 0.1245, 0.23, 0.2613]], "relaxed_in": "r²SCAN+rVV10", "starting_structure": "a calculated one from the Alexandria database"}, "ground_state": {"method": "r²SCAN+rVV10", "program": "dft", "energy_above_hull_meV_per_atom": 118, "magnetic_order": "antiferromagnetic"}, "notes_on_the_results": {"notes": ["In the calculated order, spins are opposed in all of the Pd–Pd pairs at 3.07 Å and in all at 3.47 Å. The real crystal's pattern can be another.", "It isn't an altermagnet, since an inversion takes one spin's atoms to the other's, which makes the two spins' bands the same at every k-point. None of the orders that were searched is one."]}}